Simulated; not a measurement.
{"formula": "MgAgIn2", "space_group": "R-3m", "property": "relaxed structure and formation energy", "method": {"name": "r²SCAN", "program": "dft", "known_error": "On alloys and other crystals with few anions or none in our tests, it missed measured formation enthalpies by 0.05 eV per atom and volumes by 1.5% on average. Its competing phases and elements may have used any of our builds. Put on one zero, their energies agreed within 0.13 meV per atom in nine of ten, but about one magnetic run in fifty ended in another state."}, "notes": ["A learned potential took the relaxation's first steps, and DFT finished it. No distortion of lower symmetry was looked for, except any that an order of spins or orbitals brings, so the crystal may be unstable against one.", "The hull is built from a list of measured and predicted phases of these elements, in the same method. Most of those were relaxed by a learned potential and then loosely by DFT, which in a few left the potential's cell as it was.", "In our tests the cohesive energies of 22 transition metals missed by 0.4 eV per atom on average, and a compound carries its elements' errors in proportion.", "The states at the Fermi level are averaged over about 0.1 eV.", "The formation energy is relative to hcp Mg, fcc Ag and tetragonal In."], "values": {"formation_energy_eV_per_atom": -0.056, "energy_above_hull_meV_per_atom": 67, "cohesive_energy_eV_per_atom": 2.4, "band_gap_eV": 0.0, "states_at_fermi_level_per_eV_per_atom": 0.35, "unenhanced_sommerfeld_coefficient_mJ_per_K2_per_mol_of_atoms": 0.82, "density_g_per_cm3": 6.84, "volume_Å3_per_atom": 21.95, "magnetic_order": "none", "dimensions_of_bonding": 3, "is_polar": false, "nearest_neighbours_Å": {"Ag–In": 2.92, "Mg–In": 3.08}, "neighbours": {"Mg": "6 In at 3.08 Å and 6 Mg at 3.31 Å [cuboctahedron]", "Ag": "6 In at 2.92 Å and 6 Ag at 3.31 Å [cuboctahedron]", "In": "3 Ag at 2.92 Å, 3 Mg at 3.08 Å and 6 In at 3.31 Å [cuboctahedron]"}, "lowest_mixture_of_other_formulas": [{"formula": "MgAgIn", "space_group": "P-62m", "share_of_atoms": 0.536, "formation_energy_eV_per_atom": -0.159, "structure_is_from": "Alexandria"}, {"formula": "Mg2In5", "space_group": "P4/mbm", "share_of_atoms": 0.25, "formation_energy_eV_per_atom": -0.096, "structure_is_by_analogy": true}, {"formula": "AgIn2", "space_group": "Fm-3m", "share_of_atoms": 0.214, "formation_energy_eV_per_atom": -0.066, "structure_is_by_analogy": true}], "energy_above_that_mixture_meV_per_atom": 67}, "structure": {"cell": {"a": 3.311, "c": 27.754}, "sites": [["Mg", "3a", 0, 0, 0], ["Ag", "3b", 0, 0, 0.5], ["In", "6c", 0, 0, 0.2463]], "relaxed_in": "r²SCAN", "before_relaxation": {"source": "a calculated one from the Alexandria database", "space_group": "R-3m", "cell": {"a": 3.343, "c": 27.92}, "sites": [["Mg", "3a", 0, 0, 0], ["Ag", "3b", 0, 0, 0.5], ["In", "6c", 0, 0, 0.2469]]}}, "notes_on_the_results": {"notes": ["Another structure of this formula, one from Alexandria in space group I4/mmm, lies 43 meV per atom below the crystal. That structure has a formation energy of −0.099 eV per atom and 21.6 Å³ per atom, and is listed with 8 atoms in its primitive cell. On its own mesh of k-points, that structure's gap is zero in r²SCAN.", "The AgIn₂ in the mixture lies 19 meV per atom below a measured form, which is in space group I4/mcm (COD 1509415).", "No moments survive from a start with parallel spins."]}, "run_times": {"relaxation_and_ground_state": ["The learned potential PET-MAD, first guess at the structure, which DFT may not use (4 atoms): 15 s on 4 vCPUs (AMD EPYC).", "r²SCAN single point, 3 runs (4 atoms): from 7 s (432 k-points, light settings) to 10 s (432 k-points, spin-polarised, light settings) on 4 vCPUs (Intel Xeon), summing to 25 s.", "r²SCAN relaxation (4 atoms, 578 k-points, 4 steps): 14 s on 4 vCPUs (Intel Xeon).", "r²SCAN relaxation (4 atoms, 2,646 k-points, 5 steps): 16 s on 16 vCPUs (Intel Xeon).", "r²SCAN single point with band energies (4 atoms, 675 k-points, bands at 276 k-points): 18 s on 4 vCPUs (Intel Xeon).", "Together these used 9.1 vCPU-minutes."]}}